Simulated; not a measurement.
{"formula": "CsY(BH4)4", "space_group": "I4_1/a", "property": "band gap under pressure", "method": {"name": "r²SCAN, from cells of slightly less and more volume with the shape and atoms relaxed, at 0 K", "program": "dft", "known_error": "In our tests of r²SCAN on nine mostly stiff crystals without moments, the gap's dE/d ln V was on average 1.0 eV from the measured one and its dE/dP 7 meV per GPa, though a soft crystal's error per GPa can be many times that."}, "notes": ["The remaining notes are on the crystal's structure and ground state.", "The gap in r²SCAN is typically 20 to 30% too narrow, by our tests."], "caution": "Some of these results are doubtful; see the notes after them.", "values": {"gap_slope_with_pressure_meV_per_GPa": -141, "gap_slope_with_log_volume_eV": 1.18, "least_direct_gap_slope_with_log_volume_eV": 1.1, "hydrostatic_bulk_modulus_GPa": 8.3}, "structure": {"origin_choice": 2, "cell": {"a": 7.576, "c": 18.629}, "sites": [["Cs", "4a", 0, 0.25, 0.125], ["Y", "4b", 0, 0.25, 0.625], ["B", "16f", 0.1124, -0.0022, 0.6962], ["H", "16f", 0.0435, 0.4712, 0.7099], ["H", "16f", 0.1203, 0.4681, 0.369], ["H", "16f", 0.1271, 0.0801, 0.9805], ["H", "16f", 0.1151, 0.446, 0.543]], "relaxed_in": "r²SCAN", "starting_structure": "a calculated one from the Materials Project"}, "ground_state": {"method": "r²SCAN", "program": "dft", "energy_above_hull_meV_per_atom": 0, "band_gap_eV": 6.55, "magnetic_order": "none"}, "notes_on_the_results": {"notes": ["With 2% less and more volume (steps of 0.02 in ln V), and the shape and atoms relaxed, the pressure changes by +0.18 and −0.15 GPa, which is a bulk modulus of 8.3 GPa. Each 1% of volume changes a by 0.34% and c by 0.32%.", "The r²SCAN gap changes by −23 meV when squeezed and by +24 meV when stretched, so dE/d ln V is 1.18 eV and dE/dP is −141.2 meV per GPa.", "The least direct gap changes by −21 meV when squeezed and by +23 meV when stretched, so its dE/d ln V is 1.10 eV and its dE/dP is −132.0 meV per GPa.", "Its elastic constants didn't settle whether the structure is mechanically stable, and these results are for it with its symmetry kept."]}, "run_times": {"this_property": ["r²SCAN relaxation in a fixed cell, 7 runs (44 atoms, 75 k-points): from 8 s (1 step) to 26 s (5 steps) on 16 vCPUs (AMD EPYC), summing to 97 s.", "r²SCAN single point with band energies, 3 runs (44 atoms, 3×3×3 k-mesh, bands at 18 k-points): 8 to 11 s each on 16 vCPUs (AMD EPYC), summing to 28 s.", "Together these used 33 vCPU-minutes."]}}